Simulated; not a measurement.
{"formula": "FeAl(BO3)2", "space_group": "R-3", "property": "lattice thermal conductivity", "of": {"temperature_K": 600}, "method": {"name": "the phonons' Boltzmann equation with three-phonon, four-phonon and isotope scattering but none by spins, and wave-like tunnelling between branches, on forces from r²SCAN+U", "program": "The DFT code, phono3py 4.13 and FourPhonon 1.3, with our own scripts for the force constants", "known_error": "In our test of r²SCAN near 300 K on 44 crystals that are bonded in three dimensions, it lay typically 13% above single crystals' measured values and 50% above polycrystals', and one in ten was off by a factor of 2. None of those was a metal or a magnet, or held hydrogen."}, "notes": ["The crystal is taken as perfectly ordered, and any mixing of its elements on one kind of site, as in a solid solution, would usually lower the conductivity, and greatly if their masses differ widely.", "The conductivity is a mean over directions, for the perfect lattice as it is at 0 K, whether or not that survives to this temperature.", "The force constants were fitted to the forces in 70 randomly displaced supercells, with Born charges found by perturbation theory with PBEsol+U, on the crystal as relaxed in that, with a U of 3.5 eV on Fe.", "The strongest bonds set the cubic forces' share, which says little of a loosely held atom.", "The carriers' medians are weighted by the heat that each mode carries, and that of the free path needn't be the product of the other two. These medians follow whichever modes still carry the heat, so more scattering can raise them.", "Branches are counted from the lowest at each wavevector.", "The phonons' mesh has 1,089 wavevectors, and a listed mode's share of the heat is that of all its equivalent wavevectors together. The modes nearest Γ also stand for the longer waves that the mesh misses, so their shares, and those of the lowest frequencies, depend on the mesh.", "Tunnelling between branches is in the conductivity, and is left out of the shares of the heat and of the medians.", "The heat capacity and the diffusivity too are the vibrations' alone.", "Wavevectors q are in the reciprocal axes of the conventional cell.", "The remaining notes are on the crystal's structure and ground state.", "In our tests on oxides, the gap in r²SCAN with a U missed measured ones by 0.5 eV on average, and was about as often too wide as too narrow.", "r²SCAN+U can choose the wrong magnetic order, or give one to a crystal that really has none."], "values": {"conductivity_W_per_m_K": 9.6, "conductivity_by_axis_W_per_m_K": {"a": 10, "b": 10, "c": 8.6}, "isotopically_pure_conductivity_W_per_m_K": 9.9, "conductivity_in_100_nm_grains_W_per_m_K": 7.6, "conductivity_by_axis_within_one_100_nm_grain_W_per_m_K": {"a": 8.2, "b": 8.2, "c": 6.3}, "frequency_below_which_heat_is_carried_in_100_nm_grains_cm-1": {"50%": 159, "90%": 385}, "percent_of_heat_by_the_lowest_three_branches_in_100_nm_grains": 67, "lattice_thermal_diffusivity_mm2_per_s": 2.4, "isochoric_heat_capacity_MJ_per_m3_K": 4.08, "heat_carriers": {"median_free_path_nm": 17, "median_speed_km_per_s": 5.0, "median_lifetime_ps": 3.1, "percent_of_heat_capacity_that_carries_half_the_heat": 1.2}, "frequency_below_which_heat_is_carried_cm-1": {"50%": 141, "90%": 361}, "percent_of_heat_by_frequency_cm-1": {"0 to 50": 6, "50 to 100": 28, "100 to 150": 21, "150 to 200": 16, "200 to 250": 6, "250 to 300": 5, "300 to 350": 6, "350 to 400": 5, "400 to 450": 2, "over 450": 4}, "percent_of_heat_by_branch": {"1": 26, "2": 24, "3": 24, "4": 3, "5": 2, "6": 3, "7 to 30": 17}, "modes_that_carry_the_most_heat": [{"branch": 3, "at": "q = (1/11, 0, 0)", "equivalent_wavevectors": 6, "frequency_cm-1": 83, "speed_km_per_s": 11, "lifetime_ps": 8.2, "percent_of_heat": 4.7}, {"branch": 3, "at": "q = (0, 0, 1/3)", "equivalent_wavevectors": 2, "frequency_cm-1": 68, "speed_km_per_s": 8.5, "lifetime_ps": 28, "percent_of_heat": 4.0}, {"branch": 2, "at": "q = (1/11, 0, 0)", "equivalent_wavevectors": 6, "frequency_cm-1": 48, "speed_km_per_s": 6.3, "lifetime_ps": 17, "percent_of_heat": 3.4}, {"branch": 2, "at": "q = (1/11, 0, 1/3)", "equivalent_wavevectors": 6, "frequency_cm-1": 61, "speed_km_per_s": 5.5, "lifetime_ps": 19, "percent_of_heat": 2.7}, {"branch": 1, "at": "q = (0, 1/11, 1/3)", "equivalent_wavevectors": 6, "frequency_cm-1": 62, "speed_km_per_s": 5.5, "lifetime_ps": 15, "percent_of_heat": 2.2}, {"branch": 3, "at": "q = (0, 1/11, 1/3)", "equivalent_wavevectors": 6, "frequency_cm-1": 99, "speed_km_per_s": 8.9, "lifetime_ps": 5.4, "percent_of_heat": 2.0}, {"branch": 1, "at": "q = (1/11, 0, 1/3)", "equivalent_wavevectors": 6, "frequency_cm-1": 56, "speed_km_per_s": 5.2, "lifetime_ps": 13, "percent_of_heat": 1.7}, {"branch": 3, "at": "q = (1/11, 0, 1/3)", "equivalent_wavevectors": 6, "frequency_cm-1": 106, "speed_km_per_s": 9.7, "lifetime_ps": 3.9, "percent_of_heat": 1.7}], "heat_capacity_weighted_anharmonic_linewidth_percent_of_frequency": 1.9, "cubic_forces_at_classical_thermal_displacements_percent_of_harmonic": 17, "four_phonon_percent_of_heat_carrying_phonons_scattering": 7, "tunnelling_percent_of_conductivity": 6}, "structure": {"cell": {"a": 4.551, "c": 14.162}, "sites": [["Fe", "3a", 0, 0, 0], ["Al", "3b", 0, 0, 0.5], ["B", "6c", 0, 0, 0.2462], ["O", "18f", 0.0141, 0.3093, 0.2468]], "relaxed_in": "r²SCAN+U (U = 2.5 eV on Fe)", "starting_structure": "a calculated one from the Alexandria database"}, "ground_state": {"method": "r²SCAN+U", "program": "dft", "energy_above_hull_meV_per_atom": 5, "magnetic_order": "antiferromagnetic"}, "notes_on_the_results": {"notes": ["The forces are those of the antiferromagnetic state that was calculated, at 0 K. Its spins then have less symmetry than the crystal, so the fit averages the force constants over their domains, and misses the harmonic forces by 0.7%. Heat that the spins carry is left out, and so is their scattering of phonons. That scattering would lower the lattice's part, above all where the spins are disordered. In our test at 300 K, MnF₂, MnO and MnTe, and NiO and Fe₂O₃ with a U, came out at 0.7 to 1.4 times their measured conductivities, but Cr₂O₃ at 3.4 times.", "The conductivity would be 7% higher without four-phonon scattering, and 1% higher in the relaxation-time approximation.", "Our own correction for the longest sound waves, which phono3py's mesh samples poorly, gives 11% of the conductivity.", "The grains' walls are taken to scatter every phonon. The conductivity in grains includes 0.61 W/(m K) of tunnelling, which was calculated again with the walls' scattering added to the modes' widths. The values by axis within one grain include tunnelling.", "Tunnelling isn't calculated again for the mean values without four-phonon scattering and with one isotope of each element, but is held at 0.61 W/(m K).", "By the fitted force constants, the lowest optical mode at Γ is 251 cm⁻¹, moving the atoms mostly perpendicular to c, with 58% of its kinetic energy on Fe and 34% on O; and the lowest mode of the waves that double the cell, at q = (0, 0, 3/2), is 164 cm⁻¹, moving the atoms mostly perpendicular to c, with 65% of its kinetic energy on Fe and 28% on O. A mode can be low because its atoms are heavy, so these shares needn't show which atom is held most loosely.", "A separate calculation of its harmonic spectrum, by frozen waves, found no imaginary mode at its own wavevectors."]}, "run_times": {"this_property": ["Drawing of randomly displaced supercells: 3 s on 4 vCPUs (Intel Xeon).", "r²SCAN+U single point, 74 runs (spin-polarised): from 9 s (60 atoms, 2×2×2 k-mesh) to 42 s (100 atoms, 12 k-points) on 16 vCPUs (AMD EPYC), summing to 21 min.", "PBEsol+U single point (20 atoms, 60 k-points, spin-polarised): 14 s on 4 vCPUs (AMD EPYC).", "PBEsol+U single point (20 atoms, 224 k-points, spin-polarised): 12 s on 16 vCPUs (AMD EPYC).", "PBEsol+U relaxation (20 atoms, 60 k-points, spin-polarised, 5 steps): 10 s on 16 vCPUs (AMD EPYC).", "PBEsol+U single point with band energies, 3 runs (20 atoms, 224 k-points, spin-polarised): from 11 s (bands at 15 k-points) to 18 s (bands at 195 k-points) on 16 vCPUs (AMD EPYC), summing to 46 s.", "PBEsol+U DFPT permittivity and Born charges with their ground state (20 atoms, 90 k-points, further k-points of its own for the field's response, spin-polarised): 28 s on 16 vCPUs (AMD EPYC).", "phono3py and FourPhonon, phonon Boltzmann transport with three-phonon scattering and randomly sampled four-phonon processes, after a fit of force constants to given forces (10 atoms, 1,089 three-phonon q-points): 4.0 min on 16 vCPUs (Intel Xeon).", "Together these used 7.1 vCPU-hours."]}}